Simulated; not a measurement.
{"title": "A matched pair for the selective deposition of Ru: Ru(tmm)(CO)₃, with OctPO₃H₂ as the inhibitor, on Ru(0001) and on SiOCH", "precursor": "Ru(tmm)(CO)₃ [tricarbonyl(trimethylenemethane)ruthenium]", "inhibitor": "OctPO₃H₂ [octylphosphonic acid]", "co-reactant": "H₂ [hydrogen]", "series": ["Selective deposition: Ru(tmm)(CO)₃ [tricarbonyl(trimethylenemethane)ruthenium], after each inhibitor, on two surfaces. The first is bare Ru(0001), and the second is methylated amorphous SiO₂ (a model of SiOCH), with 2.8 Si–CH₃ and 1.4 OH per nm²"], "method": "Plane-wave PAW DFT, on periodic slabs. Learned potentials quenched any glass and proposed the poses and paths, and r²SCAN+rVV10 refined the lowest, so it gives the structures, bond lengths and charges. The other functionals' energies are single points on those structures, with hybrids only where the slab has a gap. A lower pose or path may exist, and only a few sorts of first reaction were searched. On a layer those were up to three sorts at what is left of the surface, and one attack on the inhibitor.", "known_errors": "Such calculations failed our test of whether they predict a measured selectivity. A kinetic rule, which we fixed beforehand, turned their energies into a call of growth on one surface, on the other, or with no selectivity. It was right for 22 of 50 published cases (44%), where always saying “no selectivity” is right for 25. Of the 25 selective cases it got 6 and had 3 backwards, and it called 9 of the other 25 selective. Where all the functionals agreed it was right for 19 of 38. On 24 further cases it got 11, as does that same guess. This tests the slabs, the energies and that rule together, and says nothing of any one energy's accuracy. The simpler comparisons of rates that are given here weren't tested themselves, and neither they nor the methods' agreement should be read as a forecast of whether or where a film grows. Each surface is one small, ideal patch, which is taken to stay as it is. A rate is that of the most reactive site that was found, however scarce, so a face with few such sites can seem as reactive as one with many. Steps, grain boundaries, dirt, later reactions, the precursor's decomposition in the gas and the growth of nuclei are left out, so a ratio of first steps' rates isn't a film's selectivity. This method's transition states missed our check against measurements: r²SCAN+rVV10 put 18 of 19, mostly of small molecules on silicon and metals, lower against the gas than experiments do, and was off by 0.38 eV on average (76% of their mean size, or 3.7 decades in a rate at 250 °C), and rev-vdW-DF2 by 0.30 eV (59%). A second check judged r²SCAN+rVV10's mean errors by pass marks that we fixed beforehand. Its measurements are mostly of small molecules, and its desorptions mostly of weakly bound ones, near 200 K. The 55 free-energy barriers to desorption from metals were 22% off, mostly too high, which passes, but is no better than guessing one value for all (rev-vdW-DF2 was 30% off, mostly too low, and misses). Without Au and Ag r²SCAN+rVV10's error is 32%, which would miss. The 31 on bare oxides and graphite were 18% off, which passes (rev-vdW-DF2 was 29% off, and misses). The 20 prefactors of desorption were 1.5 decades off, mostly too high, which only just passes, but is no better than guessing one value for all. The 16 free-energy barriers to a first reaction on metals were 26% off, mostly too low, which misses (rev-vdW-DF2 was 26% off, mostly too low, and misses). The 14 free-energy barriers to a layer's decomposition on metals were 51% off, mostly too high, which misses, and is no better than guessing one value for all (rev-vdW-DF2 was 50% off, and misses). The worst was four times too high, in a perfect layer that left its fragments no free site, and 3 more layers gave no value. The 10 chances that a precursor reacts at a collision were 4.2 decades off, too high in 8, which misses, and is no better than guessing one value for all (rev-vdW-DF2 was 4.0 decades off, too high in 8, and misses). About half of those references are our estimates from the dose that saturates a face, whereas the calculation is for its best site. The 12 chances that H₂ or CH₄ reacts at a collision with a metal were 1.6 decades off, too high in 12, which passes (rev-vdW-DF2 was 1.0 decades off, too high in 10, and passes). The 43 full layers' densities were 27% off, which misses. On metals the outcome was right for 42 of 43 molecules that react on heating, and 18 of 27 that leave whole, which misses. Another 5 of its slowest cases hadn't ended. No rate was checked for a precursor of Mo, Ru or Hf, on a native oxide, or for any precursor on a layer. The SiOCH slab may not be in its lowest form. ", "definitions": "Energies are electronic ones, in eV, with no zero-point term. A binding energy, a top and a reaction energy count from the surface and the molecule apart, and are negative where they lie lower. A reaction's top is its highest saddle, or what stands in for one, and its products may lie higher still. Its barrier is that top above the whole molecule's bound state, as it's given. No barrier was searched between that state and the gas or a path's start, so the desorption barrier is taken as the binding's size. A reaction's values are those of the site where its path was followed, and its product may lie lower at another. A table of the fastest reaction's rates takes each method's own fastest at each temperature. But on a layer each reaction's way in from the gas was followed too, and gives the top where it's the harder step. A layer's loss counts from the intact layer, with any co-reactant apart. It's that of one of the better-held molecules, so a weaker one may go sooner, and the last ones later. A method that has no value for it is given r²SCAN+rVV10's in the fates. Those and the uptakes are a freshly dosed layer's, before any co-reactant. A star marks what is bound to the surface, and ·H a molecule or ligand that has taken up a hydrogen.", "rates": {"about": "Rates are by transition-state theory, from each named method's energies on r²SCAN+rVV10's structures, with a value for each temperature. The spread is the range of the methods' logarithms. rev-vdW-DF2 and optB88-vdW are close kin, so their agreement shows little. Gases are ideal, with their translation, rigid rotation, symmetry number and spin. Calculated vibrations are r²SCAN+rVV10's harmonic ones, of the whole molecule and of the surface's light atoms that it engages. A small imaginary one counts as real, and any under 50 cm⁻¹ is raised to that. Estimated vibrations come from a rule of ours, which turns a gas's rigid motions into soft vibrations and is fitted to calculated ones, so their prefactors are only typical ones. On 919 calculated states, most of them outside that fit, it misses the free energy's thermal part by 12% on average (about 13-fold in a rate at 280 °C), and by far more with bulky ligands, so it's shifted to match a like calculated state where there is one. For a bulky precursor that is bonded or reacting on an insulator's layer, that shift instead comes from fits of ours to how tightly its structure is held, made on about 4,000 calculated states. With each face left out in turn, they miss those states' thermal part by 5% on average (about threefold in a rate at 250 °C). They're less sure in the most crowded states, and at a top that is no saddle. On a conductor's layer the same fits are used, and are less sure, since they were made on insulators. They're corrected there by half of their mean miss on the clean face, for that precursor or else for others. Every site is taken to cover 0.2 nm², to match the calculated one, to ignore its neighbours and to trap each molecule that strikes it while it's empty. Desorption follows from that by detailed balance. “At once” marks a constant over kT/h, about 10¹³ s⁻¹, where this theory fails and no spread is given. A reaction's rate is how fast an unreacted site is converted for good, if that were its only reaction. A product can fall back until its by-product leaves, or until a further step uses it up, which is assumed to take a second. Only the time that a site spends unreacted is counted, so a rate can exceed that step's. A layer's group that leaves as a molecule counts as lost only once it's in the gas. An H atom that splits off an arriving molecule on a metal is assumed not to return. The rate includes the wait for a molecule, so it can't exceed the collisions, and methods that all reach that limit may still differ on the barrier. Tunnelling, other conformers and a weakly bound molecule's free gliding are left out, so the spread isn't the whole error. These are single steps on an ideal face, and not rates of growth.", "celsius": [150, 250, 350], "pressures_Pa": {"precursor": 10, "inhibitor": 100, "co-reactant": 100}}, "surfaces": {"Ru(0001)": {"is": "bare Ru(0001)", "work_function_eV": {"r²SCAN+rVV10": 5.15}}, "SiOCH": {"is": "methylated amorphous SiO₂ (a model of SiOCH), with 2.8 Si–CH₃ and 1.4 OH per nm²", "note": "This is one patch of 1.5 nm² of one glass, whose sites differ from each other and from other patches'. It has strained small rings, and hollows about 5 Å deep. Its methyls are all on top, where a real low-k film also has them inside, and often pores.", "slab's_band_edges_from_the_vacuum_eV": {"r²SCAN+rVV10": {"highest_filled": -7.73, "lowest_empty": -1.43}, "HSE06-D3(BJ)": {"highest_filled": -8.57, "lowest_empty": -1.24}}}}, "precursor_on_the_clean_surfaces": {"Ru(0001)": {"doubts": ["Some of these results are doubtful; see the notes after them."], "whole_molecule": {"held_by": "10 bonds between its C and the face's Ru, 3 bonds between its Ru and the face's Ru and 1 bond between its O and the face's Ru", "shortest_distances_Å": {"its C to the face's Ru": 2.0, "its Ru to the face's Ru": 2.66, "its O to the face's Ru": 2.19}, "its_most_stretched_bond": "Ru–C, by 61%", "bader_charge_of_the_bound_molecule_e": -1.39, "binding_energy_eV": {"r²SCAN+rVV10": -4.17, "rev-vdW-DF2": -3.54, "optB88-vdW": -3.2, "spread": "0.97 eV (23%)"}, "vibrations": "calculated", "desorption": {"log10_prefactor_per_second_at_250_C": 18.9, "log10_rate_constant_per_second": {"r²SCAN+rVV10": [-32.3, -22.5, -15.8], "rev-vdW-DF2": [-24.7, -16.3, -10.7], "optB88-vdW": [-20.7, -13.1, -8.0], "spread": [11.6, 9.4, 7.8]}}}, "fastest_reaction_by_r²SCAN+rVV10_at_250_C": {"equation": "Ru(tmm)(CO)₃ → C₇H₅O₃Ru* + H*, by C–H scission", "doubts": ["Its top is the highest structure on the lowest way through all that DFT's search calculated, and may be no true saddle.", "Some of these results are doubtful; see the notes after them."], "sort": "scission of one of its C–H bonds", "lengths_at_its_top_Å": {"C–H, parting": 1.57}, "bader_charge_of_the_gas's_atoms_at_its_end_e": -1.74, "reaction_energy_eV": {"r²SCAN+rVV10": -4.55, "rev-vdW-DF2": -3.88, "optB88-vdW": -3.49, "spread": "1.06 eV (23%)"}, "vibrations": "calculated", "log10_prefactor_per_second_at_250_C": 13.1, "notes_on_the_results": {"doubts": ["An approximate top stands in for its transition state, so its rate is rough."]}}, "other_reactions": [{"equation": "Ru(tmm)(CO)₃ → Ru(tmm)(CO)₂* + CO*", "doubts": ["Some of these results are doubtful; see the notes after them."], "r²SCAN+rVV10": {"reaction_energy_eV": -4.26}, "notes_on_the_results": {"doubts": ["At 250 °C its product mostly falls back.", "Its top has no imaginary vibration among the atoms that were moved, so it's very flat, or needs more of the face to move.", "Its reaction energy is that of a lower form of the product, to which no way was calculated."]}}], "notes_on_the_results": {"doubts": ["The bound molecule has a bond far longer than in the gas (Ru–C, by 61%), so it's only loosely called whole. Its binding, and the barriers that count from it, are those of a molecule that has already opened or partly come apart."]}}, "SiOCH": {"cell": "1.45 nm², 109 atoms before the gas, 1×1 k-points and 540 eV", "whole_molecule": {"held_by": "1 hydrogen bond between its O and the face's H", "shortest_distances_Å": {"its O to the face's H": 2.1}, "bader_charge_of_the_bound_molecule_e": 0.0, "binding_energy_eV": {"r²SCAN+rVV10": -0.62, "rev-vdW-DF2": -0.55, "optB88-vdW": -0.78, "HSE06-D3(BJ)": -0.7, "ωB97M-V": -0.64, "spread": "0.23 eV (37%)"}, "vibrations": "calculated", "desorption": {"log10_prefactor_per_second_at_250_C": 17.4, "log10_rate_constant_per_second": {"r²SCAN+rVV10": [11.4, 12.6, "at once"], "rev-vdW-DF2": [12.3, "at once", "at once"], "optB88-vdW": [9.5, 11.0, 12.0], "HSE06-D3(BJ)": [10.5, 11.8, 12.7], "ωB97M-V": [11.2, 12.4, "at once"], "spread": [2.8, null, null]}}}, "fastest_reaction_by_r²SCAN+rVV10_at_250_C": {"equation": "O–H* + Ru(tmm)(CO)₃ → O–Ru(CO)₃(tmm·H)*", "doubts": ["Some of these results are doubtful; see the notes after them."], "sort": "addition of the face's O–H to its tmm ligand and its Ru", "lengths_at_its_top_Å": {"O–H, parting": 0.99, "H–C, forming": 1.87, "Ru–O, forming": 2.7}, "bader_charge_of_the_gas's_atoms_at_its_end_e": 0.73, "reaction_energy_eV": {"r²SCAN+rVV10": -0.94, "rev-vdW-DF2": -0.77, "optB88-vdW": -1.09, "HSE06-D3(BJ)": -0.95, "ωB97M-V": -1.05, "spread": "0.32 eV (34%)"}, "vibrations": "calculated", "log10_prefactor_per_second_at_250_C": 13.0, "notes_on_the_results": {"doubts": ["By r²SCAN+rVV10 at 250 °C its product mostly falls back, so its rate rests on the assumed further step, and would be higher if that is quicker.", "Its saddle is very loose, or another motion's.", "Its reaction energy is that of a lower form of the product, to which no way was calculated."]}}, "other_reactions": [{"equation": "Ru(tmm)(CO)₃ → Ru(tmm)(CO)₂* + CO", "r²SCAN+rVV10": {"reaction_energy_with_the_by_product_in_the_gas_eV": 1.17}}]}}, "inhibitor_on_the_clean_surfaces": {"Ru(0001)": {"cell": "1.57 nm², 100 atoms before the gas, 3×3 k-points and 540 eV", "doubts": ["Some of these results are doubtful; see the notes after them."], "whole_molecule": {"held_by": "1 bond between its O and the face's Ru", "shortest_distances_Å": {"its O to the face's Ru": 2.14}, "its_most_stretched_bond": "O–H, by 3%", "bader_charge_of_the_bound_molecule_e": -0.1, "binding_energy_eV": {"r²SCAN+rVV10": -2.33, "rev-vdW-DF2": -1.88, "optB88-vdW": -2.06, "spread": "0.45 eV (19%)"}, "vibrations": "calculated", "desorption": {"log10_prefactor_per_second_at_250_C": 20.3, "log10_rate_constant_per_second": {"r²SCAN+rVV10": [-7.8, -2.4, 1.2], "rev-vdW-DF2": [-2.5, 1.9, 4.9], "optB88-vdW": [-4.6, 0.2, 3.4], "spread": [5.3, 4.3, 3.7]}}}, "fastest_reaction_by_r²SCAN+rVV10_at_250_C": {"equation": "OctPO₃H₂ → C₈H₁₈O₃P* + H*, by O–H scission", "doubts": ["Some of these results are doubtful; see the notes after them."], "sort": "scission of its O–H bond", "lengths_at_its_top_Å": {"O–H, parting": 1.24}, "bader_charge_of_the_gas's_atoms_at_its_end_e": -0.94, "vibrations": "calculated", "log10_prefactor_per_second_at_250_C": 12.9, "notes_on_the_results": {"doubts": ["On its path the molecule comes near its periodic image, so the values include that contact."]}}, "other_reactions": [{"equation": "OctPO₃H₂ → C₈H₁₈O₃P* + H*, by C–H scission", "doubts": ["Some of these results are doubtful; see the notes after them."], "notes_on_the_results": {"doubts": ["On its path the molecule comes near its periodic image, so the values include that contact.", "Its reaction energy is that of a lower form of the product, to which no way was calculated."]}}], "notes_on_the_results": {"doubts": ["The bound molecule comes within 2.5 Å of its periodic image, so its energy includes that contact."]}}, "SiOCH": {"cell": "2.90 nm², 218 atoms before the gas, 1×1 k-points and 540 eV", "whole_molecule": {"held_by": "1 hydrogen bond between its O and the face's H and 2 hydrogen bonds between its H and the face's O", "shortest_distances_Å": {"its O to the face's H": 1.67, "its H to the face's O": 1.79}, "bader_charge_of_the_bound_molecule_e": 0.0, "binding_energy_eV": {"r²SCAN+rVV10": -1.48, "rev-vdW-DF2": -1.38, "optB88-vdW": -1.74, "HSE06-D3(BJ)": -1.61, "ωB97M-V": -1.52, "spread": "0.36 eV (24%)"}, "vibrations": "calculated", "desorption": {"log10_prefactor_per_second_at_250_C": 20.8, "log10_rate_constant_per_second": {"r²SCAN+rVV10": [4.2, 7.4, 9.6], "rev-vdW-DF2": [5.4, 8.4, 10.4], "optB88-vdW": [1.2, 5.0, 7.5], "HSE06-D3(BJ)": [2.7, 6.1, 8.5], "ωB97M-V": [3.8, 7.1, 9.3], "spread": [4.2, 3.4, 2.9]}}}, "fastest_reaction_by_r²SCAN+rVV10_at_250_C": {"equation": "OH* + OctPO₃H₂ → C₈H₁₈O₃P* + H₂O", "sort": "condensation of its O–H with the face's O–H group", "lengths_at_its_top_Å": {"O–H, parting": 1.61, "Si–O, parting": 2.24, "H–O, forming": 1.0, "Si–O, forming": 1.68}, "reaction_energy_with_the_by_product_in_the_gas_eV": {"r²SCAN+rVV10": -0.49, "rev-vdW-DF2": -0.42, "optB88-vdW": -0.69, "HSE06-D3(BJ)": -0.61, "ωB97M-V": -0.59, "spread": "0.27 eV (55%)"}, "desorption_barrier_of_the_by_product_eV": {"r²SCAN+rVV10": 0.52, "rev-vdW-DF2": 0.45, "optB88-vdW": 0.52, "HSE06-D3(BJ)": 0.47, "ωB97M-V": 0.49, "spread": "0.07 eV (13%)"}, "vibrations": "calculated", "log10_prefactor_per_second_at_250_C": 11.6}, "other_reactions": [{"equation": "OctPO₃H₂ → C₈H₁₈O₃P* + H*, by O–H scission, opening one of the face's Si–O bonds", "doubts": ["Some of these results are doubtful; see the notes after them."], "notes_on_the_results": {"doubts": ["At 250 °C its product mostly falls back.", "Its reaction energy is that of a lower form of the product, to which no way was calculated."]}}]}}, "inhibitor_layers": {"Ru(0001)": {"form": "a layer of PC₈H₁₈O₃ from OctPO₃H₂, held by O–Ru bonds (OctPO₃H₂ → PC₈H₁₈O₃* + ½ H₂)", "molecules_in_the_cell": 9, "molecules_per_nm2": 5.7, "height_Å": 14.0, "bonds_to_the_face": {"O–Ru": {"for_each_molecule": 2.4, "mean_Å": 2.17}}, "share_of_the_face_hidden_from_above": 1.0, "widest_opening_from_above_Å": 0.0, "widest_opening_with_one_missing_Å": 0.5, "energy_of_adding_the_first_eV": {"r²SCAN+rVV10": -2.76, "rev-vdW-DF2": -2.24, "optB88-vdW": -2.45, "spread": "0.52 eV (19%)"}, "loss_by_heat": {"equation": "3 PC₈H₁₈O₃* → P₂C₁₆H₃₅O₅* + PC₈H₁₇O₃* + H₂O*", "doubts": ["An acid's layer on a metal may also decompose by C–H scission, which wasn't searched, and so may go far sooner than this.", "Some of these results are doubtful; see the notes after them."], "reaction_energy_eV": {"r²SCAN+rVV10": 0.81, "rev-vdW-DF2": 0.71, "optB88-vdW": 0.69, "spread": "0.12 eV (15%)"}, "vibrations": "calculated and estimated", "log10_rate_of_crossing_its_top_per_molecule_per_second": {"r²SCAN+rVV10": [-4.5, -1.1, 1.3], "rev-vdW-DF2": [-1.8, 1.1, 3.1], "optB88-vdW": [-1.7, 1.2, 3.1], "spread": [2.8, 2.3, 1.8]}, "notes_on_the_results": {"doubts": ["By r²SCAN+rVV10 at 250 °C its product mostly falls back, so its rate of crossing is an upper limit on its decomposing by this path.", "Bonds changed as its surface was relaxed, so that may differ from its description.", "Bonds other than its own changed too, and the energies include that.", "In 3 PC₈H₁₈O₃* → P₂C₁₆H₃₅O₅* + PC₈H₁₇O₃* + H₂O* nothing was followed to the gas. Its products lie where the path ended, which may be far above their lowest places. So the molecule may decompose nearly as fast as it crosses that top."]}}, "loss_by_H₂": {"equation": "C₈H₁₈O₃P* + H₂ → OctPO₃H₂ + H* (one of its paths)", "doubts": ["Some of these results are doubtful; see the notes after them."], "note": "In r²SCAN+rVV10 its top is crossed far faster than this, and the rate is set by the escape of what leaves.", "reaction_energy_with_the_by_product_in_the_gas_eV": {"r²SCAN+rVV10": 2.97, "rev-vdW-DF2": 2.23, "optB88-vdW": 2.9, "spread": "0.74 eV (25%)"}, "vibrations": "calculated", "log10_rate_per_molecule_per_second": {"rev-vdW-DF2": [-12.9, -7.6, -4.0], "optB88-vdW": [-20.8, -14.0, -9.4]}, "notes_on_the_results": {"doubts": ["Another proposed path, which might be lower, came to nothing in DFT.", "This is of H₂'s binding. The face has rearranged under the bound molecule, in that 1 of its Ru–O bonds parted. The binding includes that, and no barrier to it was searched for.", "This is of H₂'s binding. The bound molecule has a bond far longer than in the gas (H–H, by 23%), so it's only loosely called whole."]}}}, "SiOCH": {"form": "a layer of PC₈H₁₈O₃ from OctPO₃H₂, held by O–Si bonds, in place of some of the face's OH (OctPO₃H₂ + OH* → PC₈H₁₈O₃* + H₂O)", "doubts": ["Some of these results are doubtful; see the notes after them."], "molecules_in_the_cell": 1, "molecules_per_nm2": 0.7, "height_Å": 3.7, "bonds_to_the_face": {"O–Si": {"for_each_molecule": 1.0, "mean_Å": 1.63}}, "share_of_the_face_hidden_from_above": 0.41, "widest_opening_from_above_Å": 6.8, "face's_protons_left_in_the_cell": {"O–H": 1}, "energy_of_adding_the_first_eV": {"r²SCAN+rVV10": -0.68, "rev-vdW-DF2": -0.6, "optB88-vdW": -0.91, "HSE06-D3(BJ)": -0.8, "ωB97M-V": -0.79, "spread": "0.31 eV (46%)"}, "loss_by_H₂": {"equation": "C₈H₁₈O₃P* + H₂ → OctPO₃H₂ + H*", "doubts": ["Some of these results are doubtful; see the notes after them."], "reaction_energy_with_the_by_product_in_the_gas_eV": {"r²SCAN+rVV10": 1.77, "rev-vdW-DF2": 1.59, "optB88-vdW": 1.95, "HSE06-D3(BJ)": 1.75, "ωB97M-V": 1.81, "spread": "0.36 eV (20%)"}, "vibrations": "calculated", "log10_rate_per_molecule_per_second": {"r²SCAN+rVV10": [-13.8, -10.5, -8.2], "rev-vdW-DF2": [-13.2, -9.9, -7.7], "optB88-vdW": [-14.1, -10.7, -8.4], "HSE06-D3(BJ)": [-12.9, -9.7, -7.5], "ωB97M-V": [-15.4, -11.8, -9.3], "spread": [2.5, 2.1, 1.8]}, "notes_on_the_results": {"doubts": ["On its path the molecule comes near its periodic image, so the values include that contact."]}}, "notes_on_the_results": {"doubts": ["The layer that we call full hides 41% of the face, not counting the face's own groups, and has an opening 6.8 Å wide. Molecules in another form might fill that."]}}}, "precursor_on_a_full_layer": {"Ru(0001)": {"note": "These take the layer as given, though r²SCAN+rVV10 doesn't show it to stay at 350 °C.", "cell": "1.57 nm², with 370 atoms in the slab and its layer, 2×2 k-points and a cutoff of 540 eV", "whole_molecule": {"held_by": "no bond or hydrogen bond, going by distances", "shortest_distances_Å": {"its C to an inhibitor's H": 2.72}, "height_of_its_Ru_above_the_undisturbed_layer's_highest_heavy_atom_Å": 2.9, "bader_charge_of_the_bound_molecule_e": -0.01, "binding_energy_eV": {"rev-vdW-DF2": -0.3, "optB88-vdW": -0.47}, "vibrations": "estimated", "desorption": {"log10_rate_constant_per_second": {"r²SCAN+rVV10": ["at once", "at once", "at once"], "rev-vdW-DF2": ["at once", "at once", "at once"], "optB88-vdW": ["at once", "at once", "at once"]}}}}, "SiOCH": {"cell": "1.45 nm², with 137 atoms in the slab and its layer, 1×1 k-points and a cutoff of 540 eV", "whole_molecule": {"held_by": "no bond or hydrogen bond, going by distances", "shortest_distances_Å": {"its H to the face's Si": 2.95}, "height_of_its_Ru_above_the_undisturbed_layer's_highest_heavy_atom_Å": -0.5, "bader_charge_of_the_bound_molecule_e": -0.01, "binding_energy_eV": {"r²SCAN+rVV10": -0.64, "rev-vdW-DF2": -0.57, "optB88-vdW": -0.88, "HSE06-D3(BJ)": -0.72, "ωB97M-V": -0.7, "spread": "0.31 eV (48%)"}, "vibrations": "estimated", "desorption": {"log10_prefactor_per_second_at_250_C": 17.6, "log10_rate_constant_per_second": {"r²SCAN+rVV10": [11.3, 12.5, "at once"], "rev-vdW-DF2": [12.1, "at once", "at once"], "optB88-vdW": [8.4, 10.2, 11.4], "HSE06-D3(BJ)": [10.3, 11.7, 12.6], "ωB97M-V": [10.6, 11.9, 12.8], "spread": [3.7, null, null]}}}, "other_reactions": [{"equation": "O–H* + Ru(tmm)(CO)₃ → O–Ru(CO)₃(tmm·H)*", "notes_on_the_results": {"doubts": ["At 250 °C its product mostly falls back."]}}]}}, "precursor_on_a_layer_with_one_molecule_missing": {"Ru(0001)": {"note": "These take the layer as given, though r²SCAN+rVV10 doesn't show it to stay at 350 °C.", "cell": "1.57 nm², with 340 atoms in the slab and its layer, 2×2 k-points and a cutoff of 540 eV", "whole_molecule": {"held_by": "no bond or hydrogen bond, going by distances", "shortest_distances_Å": {"its H to an inhibitor's H": 2.08}, "height_of_its_Ru_above_the_undisturbed_layer's_highest_heavy_atom_Å": 0.1, "bader_charge_of_the_bound_molecule_e": -0.01, "binding_energy_eV": {"r²SCAN+rVV10": -0.58, "rev-vdW-DF2": -0.55, "optB88-vdW": -0.84, "spread": "0.29 eV (50%)"}, "vibrations": "estimated", "desorption": {"log10_prefactor_per_second_at_250_C": 17.6, "log10_rate_constant_per_second": {"r²SCAN+rVV10": [11.9, 13.0, "at once"], "rev-vdW-DF2": [12.3, "at once", "at once"], "optB88-vdW": [8.9, 10.6, 11.7], "spread": [3.4, null, null]}}}, "notes_on_the_results": {"doubts": ["The search met a form of the layer that lies 0.54 eV below the one that it was given, and its energies count from that."]}}, "SiOCH": "The cell holds one molecule, so this is the clean surface."}, "comparison": {"about": "These are calculated steps on ideal slabs, and no forecast of whether or where a film grows, even where the methods agree. A rule that we built on such steps called 22 of 50 published cases of selective deposition rightly (44%), where always saying “no selectivity” gets 25. What follows comes from the same states as the rates above. The precursor's uptake is how often an empty site gains it for at least a second. Where the bound molecule stays that long, every collision is assumed to count, less any that a calculated saddle before that state turns back. Otherwise it's the collisions times the chance of its likeliest reaction that leaves its central atom there. It has a range where a product can fall back or carry that atom off, or where the whole molecule, if it ignored its neighbours, would fill most sites but leaves within a second, as the further step that uses that state up takes a second or no time. Where r²SCAN+rVV10 has a by-product leave within that second, its calculated exit is the further step, and gives no range. By our own criterion the inhibitor stays where a lone molecule takes the layer's form within 100 s at 100 Pa, and then can't return to the gas within a second. A form that loses an H to a metal, or an acidic one to a bare metallic nitride's N or a metal's adsorbed O (whose hop to the metal is assumed), stays instead unless it's over 0.2 eV uphill in free energy, with that H adsorbed or gone as H₂ at 0.1 Pa, and always where we lack the H's energy. The layer is then taken to be complete, unless heat removes one of its molecules, or takes one over the top of a scission on a metal (other than a β hydrogen's), within a second, which may only thin it, and the precursor then has no rate. Nor has it where a form that wouldn't last crosses such a top, or loses one of two fragments other than H, sooner than it returns to the gas. Otherwise, where no form stays the surface is taken to be clean, though a few molecules may still break there, and where only another form does, whose layer wasn't calculated, the precursor has no rate. A layer is full by our own cut-off on what a further molecule gains, and a missing molecule's site is as it was before the inhibitor came. Further bonds, cross-links and reactions of a molecule's leftover ligands are left out, and only a few sorts of loss were searched. A form that has given off a by-product is assumed not to return, though on a hydroxylated oxide it might, by taking a neighbouring OH's proton.", "the_inhibitor's_fate": {"Ru(0001)": {"note": "These leave out a possible way of decomposing, which wasn't searched.", "r²SCAN+rVV10": ["stays", "stays", "thins or decomposes"], "rev-vdW-DF2": ["stays", "thins or decomposes", "thins or decomposes"], "optB88-vdW": ["stays", "thins or decomposes", "thins or decomposes"]}, "SiOCH": {"note": "These leave out its decomposition, which has no calculated rate.", "r²SCAN+rVV10": ["stays", "stays", "stays"], "rev-vdW-DF2": ["stays", "stays", "stays"], "optB88-vdW": ["stays", "stays", "stays"], "HSE06-D3(BJ)": ["stays", "stays", "stays"], "ωB97M-V": ["stays", "stays", "stays"]}}, "log10_of_the_precursor's_uptake_on_Ru(0001)_over_that_on_SiOCH": {"without the inhibitor": {"r²SCAN+rVV10": [11.0, 10.3, "8.9 to 11.4"], "rev-vdW-DF2": [11.2, "9.9 to 11.8", "9.0 to 12.7"], "optB88-vdW": [8.2, "7.5 to 8.8", "7.0 to 10.2"], "spread": [3.0, 3.0, 2.5]}}, "at_250_C": {"the inhibitor": "By r²SCAN+rVV10, on Ru(0001) the inhibitor stays, and on SiOCH it stays. On Ru(0001) heat breaks up a better-held molecule of the layer in very roughly 10^1 s (3 PC₈H₁₈O₃* → P₂C₁₆H₃₅O₅* + PC₈H₁₇O₃* + H₂O*, +0.8 eV), though its fragments may rejoin. What that leaves can differ from the calculated gap. On Ru(0001) the layer may decompose far sooner than calculated, by a scission that wasn't searched. On SiOCH the layer that we call full hides only 41% of the face, not counting any groups of the face's own. On SiOCH no rate is given for the layer's loss by heat. By rev-vdW-DF2 and optB88-vdW, on Ru(0001) it thins or decomposes. The film's own surface is like Ru(0001), so in this model further doses of the inhibitor would fare on the film as they do there.", "without the inhibitor": "By r²SCAN+rVV10, on Ru(0001) the precursor binds by 4.2 eV and stays, and is assumed to be taken up at every collision, which is an upper limit, as any barrier on its way in is left out. On Ru(0001) its bound state already has a bond far longer than in the gas, and so is partly reacted. On SiOCH the precursor is taken up by reacting (O–H* + Ru(tmm)(CO)₃ → O–Ru(CO)₃(tmm·H)*), at about 10^-6 s⁻¹. On SiOCH that reaction may have an easier way than the one that is given, so the rate may be too low. Its calculated uptake is at least tenfold faster on Ru(0001) by all 3 methods."}}, "run_times": {"about": "Measured hours of all the calculations that this pair draws on, most of which other records share. A card is a GPU.", "programs": ["dft", "dft", "PET-MAD-S 1.6.0", "dft-python", "simple-dftd3 1.7"], "r²SCAN+rVV10": {"core_hours": 5245.1}, "rev-vdW-DF2": {"core_hours": 564.24}, "optB88-vdW": {"core_hours": 568.76}, "HSE06-D3(BJ)": {"core_hours": 99.76, "card_hours": 0.05}, "ωB97M-V": {"core_hours": 369.51, "card_hours": 0.1}, "searches, and other runs": {"core_hours": 1840.69, "card_hours": 0.31}}}